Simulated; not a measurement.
{"material": "amorphous Nb₀.₉Al₀.₁O₂.₄ on Ge", "family": "amorphous insulators on silicon, germanium and other cubic channels", "design": {"channel": "Ge", "host": "Nb", "guest": "Al", "share": 0.1, "nitrogen": 0}, "what": "one cell of amorphous Nb₀.₉Al₀.₁O₂.₄", "formula": "Al3Nb27O72", "method": "Quenched from the melt with the learned potential PET-MAD, which also gave the vibrations, and relaxed with its cell in r²SCAN (our DFT code). The gap with vibrations is from one snapshot, so its difference from the gap at rest is noisy. A gap is at Γ. It passes over one filled level for every 20 anions, and up to as many empty ones that are spread over fewer than ten atoms. The number of empty levels that are passed over is 0 in r²SCAN, 0 in HSE06, and in dielectric-dependent PBE0 0 at rest and 2 in the snapshot. So those four gaps may not all end on the same level. With no empty level passed over in each, and the same filled ones, the gaps would be 3.33, 4.35, 5.18 and 4.47 eV. Our DFT code is version 0.2.0, and VASP is version 6.6.1, in our patched build r10. PET-MAD gives forces in two ways, as the gradient of its energy and by a quicker direct prediction, which needn't agree with it. This cell was quenched with the gradient, and the glasses in the method's own check against measurements with the direct forces. The optical permittivity is from r²SCAN in VASP.", "check_against_measurements": {"summary": "This method failed its check, against internal photoemission from one group on 12 channels and photoemission from seven groups on silicon. Between channels, a change in the insulator's conduction edge over the channel's valence edge was 0.68 eV off (root mean square), where 0.5 was allowed and predicting no change gives 0.70. A change of insulator was 0.69 eV off for electrons, against 0.64, and 0.87 for holes, against 0.92. Without silica, both were about twice as far off as predicting no change. Against internal photoemission, the conduction edges of insulators other than silica lay 0.5 eV too low on silicon, on average, and 0.5 eV too high on germanium. Barriers for holes were 0.7 eV too high on average, and Al₂O₃'s and HfO₂'s on silicon 0.9 to 2.3 eV too high. Nine of the alloy channels weren't compared, SiGe among them. The channel's gap, which the barrier for electrons subtracts, is unchecked, as are the density, the permittivity and the bonds.", "properties": {}}, "caveats": ["By our own rule, a cell is partly crystallised if its cations' strongest Bragg peak is over half a perfect crystal's. Glassy ones have 0.15 to 0.4 of it, and some lie between.", "The hybrid's gaps of these glasses can miss those of real films by about 2 eV either way. Silica's is 9.9 eV against a measured 8.9 (Afanas'ev and Stesmans, 2000)."], "quench_ps": 14.7, "partly_crystallised": false, "density_g_cm3": 3.736, "optical_permittivity_zz": 3.891, "gap_ev": {"r2scan": 3.33, "hse06": 4.352, "dielectric_dependent_pbe0": 5.184, "dielectric_dependent_pbe0_with_vibrations": 4.692}, "cations": {"Al": {"anions_around": 4.333, "median_bond_angstrom": 1.792}, "Nb": {"anions_around": 5.185, "median_bond_angstrom": 1.924}}, "largest_force_left_ev_angstrom": 0.055, "structure_from_learned_potential": {"lattice_angstrom": [[11.893, 0.0, 0.0], [0.0, 11.893, 0.0], [0.0, 0.0, 11.893]], "sites_fractional": [["Al", 0.1645, 0.5894, 0.6695], ["O", 0.4845, 0.3659, 0.0369], ["Nb", 0.5238, 0.4639, 0.924], ["O", 0.7004, 0.6731, 0.4514], ["Nb", 0.2375, 0.9859, 0.7294], ["O", 0.9781, 0.051, 0.1269], ["O", 0.7952, 0.9674, 0.7232], ["Nb", 0.2101, 0.7532, 0.2709], ["O", 0.0826, 0.6609, 0.2908], ["O", 0.3494, 0.3441, 0.3941], ["O", 0.4992, 0.0985, 0.8711], ["Nb", 0.7347, 0.6434, 0.288], ["O", 0.9263, 0.5343, 0.8798], ["O", 0.3574, 0.715, 0.2179], ["O", 0.9441, 0.1423, 0.8833], ["Nb", 0.8641, 0.2255, 0.7675], ["Nb", 0.4686, 0.248, 0.1569], ["Nb", 0.6666, 0.658, 0.6045], ["Al", 0.0703, 0.5052, 0.9116], ["Nb", 0.9982, 0.8235, 0.6343], ["O", 0.3555, 0.7726, 0.9981], ["O", 0.1459, 0.5742, 0.8109], ["O", 0.1005, 0.7138, 0.6146], ["O", 0.3002, 0.0481, 0.4202], ["O", 0.7398, 0.6857, 0.8716], ["O", 0.1642, 0.776, 0.1126], ["O", 0.0074, 0.2612, 0.6941], ["O", 0.2814, 0.7402, 0.4259], ["O", 0.7853, 0.0742, 0.0461], ["Nb", 0.8088, 0.3538, 0.3698], ["O", 0.308, 0.5829, 0.6221], ["O", 0.5668, 0.1042, 0.6641], ["Nb", 0.8298, 0.0887, 0.2009], ["Nb", 0.1772, 0.2705, 0.7894], ["O", 0.6077, 0.6551, 0.2066], ["O", 0.8667, 0.6095, 0.2002], ["O", 0.4514, 0.9049, 0.512], ["Nb", 0.2281, 0.3281, 0.2999], ["Nb", 0.7097, 0.0551, 0.6302], ["O", 0.5773, 0.1575, 0.0749], ["Nb", 0.9565, 0.0134, 0.9778], ["O", 0.159, 0.1144, 0.7905], ["O", 0.2914, 0.9385, 0.8624], ["Nb", 0.5107, 0.3181, 0.4472], ["O", 0.0902, 0.9389, 0.9497], ["O", 0.078, 0.502, 0.5805], ["O", 0.332, 0.2572, 0.8267], ["O", 0.0885, 0.9467, 0.6683], ["O", 0.5604, 0.3132, 0.8258], ["Nb", 0.2639, 0.0494, 0.2705], ["O", 0.3188, 0.3112, 0.1678], ["O", 0.8668, 0.8876, 0.9455], ["O", 0.9207, 0.0189, 0.3313], ["O", 0.9125, 0.7837, 0.7544], ["O", 0.4877, 0.1658, 0.4715], ["Nb", 0.0561, 0.3536, 0.5591], ["O", 0.4034, 0.116, 0.2254], ["O", 0.1583, 0.4589, 0.2637], ["O", 0.1719, 0.1716, 0.26], ["Nb", 0.6354, 0.079, 0.9457], ["Nb", 0.471, 0.217, 0.7571], ["O", 0.4545, 0.3295, 0.6265], ["O", 0.5078, 0.4747, 0.493], ["O", 0.6832, 0.4742, 0.9218], ["O", 0.6741, 0.3078, 0.4486], ["O", 0.5459, 0.8507, 0.1008], ["O", 0.7235, 0.0001, 0.2651], ["O", 0.7252, 0.1523, 0.8386], ["Nb", 0.237, 0.8751, 0.0118], ["O", 0.2896, 0.8394, 0.6591], ["Nb", 0.4479, 0.5037, 0.6426], ["Al", 0.4104, 0.05, 0.5182], ["O", 0.4182, 0.4813, 0.8036], ["Nb", 0.7892, 0.5345, 0.8187], ["O", 0.6821, 0.7902, 0.6795], ["Nb", 0.7663, 0.8333, 0.8313], ["O", 0.8056, 0.1785, 0.6236], ["O", 0.6532, 0.9252, 0.9008], ["O", 0.1837, 0.9039, 0.296], ["Nb", 0.0129, 0.536, 0.2081], ["O", 0.1232, 0.2988, 0.4338], ["O", 0.8002, 0.7941, 0.2971], ["Nb", 0.4747, 0.7251, 0.1028], ["O", 0.9094, 0.8516, 0.5046], ["O", 0.7101, 0.9833, 0.4913], ["O", 0.4957, 0.6757, 0.5854], ["O", 0.8167, 0.3673, 0.7806], ["O", 0.2002, 0.3348, 0.6511], ["O", 0.5372, 0.3114, 0.2775], ["O", 0.2784, 0.9815, 0.1107], ["Nb", 0.8177, 0.9191, 0.3863], ["O", 0.0577, 0.5246, 0.0608], ["O", 0.3464, 0.0738, 0.6532], ["Nb", 0.3731, 0.7749, 0.5463], ["O", 0.7368, 0.4872, 0.3337], ["O", 0.1041, 0.3595, 0.8934], ["O", 0.9026, 0.3542, 0.4958], ["O", 0.5087, 0.6025, 0.9961], ["O", 0.9384, 0.4135, 0.2737], ["O", 0.599, 0.5385, 0.7007], ["O", 0.8075, 0.2317, 0.2613], ["O", 0.8001, 0.5873, 0.665]]}, "structure_after_r2scan": {"lattice_angstrom": [[11.83, 0.134, -0.08], [0.134, 12.016, -0.127], [-0.08, -0.127, 11.701]], "sites_fractional": [["Al", 0.1519, 0.5917, 0.6716], ["O", 0.4897, 0.371, 0.0353], ["Nb", 0.5231, 0.4665, 0.9207], ["O", 0.6875, 0.6561, 0.4541], ["Nb", 0.2328, 0.995, 0.7312], ["O", 0.9802, 0.0348, 0.1179], ["O", 0.7796, 0.941, 0.7021], ["Nb", 0.2131, 0.7679, 0.2715], ["O", 0.0883, 0.6742, 0.2964], ["O", 0.37, 0.3789, 0.3954], ["O", 0.4998, 0.0935, 0.8605], ["Nb", 0.7257, 0.6377, 0.2911], ["O", 0.9206, 0.5161, 0.8782], ["O", 0.3579, 0.7228, 0.2144], ["O", 0.9412, 0.1347, 0.8772], ["Nb", 0.8682, 0.2197, 0.7606], ["Nb", 0.4795, 0.2524, 0.1531], ["Nb", 0.6461, 0.6205, 0.6033], ["Al", 0.0658, 0.5108, 0.9168], ["Nb", 0.9938, 0.8243, 0.6303], ["O", 0.355, 0.7761, 0.9907], ["O", 0.1347, 0.5819, 0.8154], ["O", 0.1017, 0.7179, 0.6084], ["O", 0.3273, 0.0523, 0.4204], ["O", 0.7453, 0.6744, 0.8791], ["O", 0.1651, 0.7901, 0.1135], ["O", 0.0076, 0.2699, 0.6992], ["O", 0.2962, 0.7533, 0.4261], ["O", 0.7886, 0.068, 0.032], ["Nb", 0.8187, 0.3522, 0.3603], ["O", 0.2908, 0.5593, 0.6246], ["O", 0.5514, 0.1018, 0.6461], ["Nb", 0.8339, 0.0847, 0.1924], ["Nb", 0.1758, 0.2763, 0.7997], ["O", 0.6008, 0.6483, 0.2022], ["O", 0.8683, 0.6179, 0.2149], ["O", 0.4697, 0.9138, 0.5253], ["Nb", 0.2446, 0.3443, 0.3046], ["Nb", 0.7055, 0.0541, 0.6318], ["O", 0.5855, 0.1584, 0.0632], ["Nb", 0.9556, 0.0019, 0.9649], ["O", 0.1523, 0.1227, 0.7957], ["O", 0.2989, 0.9531, 0.8621], ["Nb", 0.5245, 0.328, 0.4521], ["O", 0.0935, 0.931, 0.9325], ["O", 0.0586, 0.5061, 0.5871], ["O", 0.3311, 0.254, 0.8379], ["O", 0.0783, 0.9462, 0.6785], ["O", 0.5602, 0.308, 0.8249], ["Nb", 0.2792, 0.0593, 0.2725], ["O", 0.3302, 0.3194, 0.1695], ["O", 0.8674, 0.8814, 0.9271], ["O", 0.9189, 0.0119, 0.3212], ["O", 0.9048, 0.7673, 0.7399], ["O", 0.4922, 0.1818, 0.4631], ["Nb", 0.0592, 0.3583, 0.5618], ["O", 0.4152, 0.1232, 0.2185], ["O", 0.1658, 0.4682, 0.2624], ["O", 0.1917, 0.1861, 0.2673], ["Nb", 0.6391, 0.0706, 0.9353], ["Nb", 0.4648, 0.2158, 0.7581], ["O", 0.4455, 0.3304, 0.6252], ["O", 0.5478, 0.4805, 0.5315], ["O", 0.6859, 0.4644, 0.941], ["O", 0.6868, 0.3092, 0.4473], ["O", 0.5452, 0.8509, 0.1035], ["O", 0.7201, 0.0084, 0.2528], ["O", 0.7217, 0.1298, 0.8117], ["Nb", 0.2389, 0.8814, 0.0079], ["O", 0.2869, 0.8518, 0.6557], ["Nb", 0.4309, 0.4958, 0.6616], ["Al", 0.4328, 0.0622, 0.5314], ["O", 0.3931, 0.468, 0.8143], ["Nb", 0.7775, 0.5188, 0.8275], ["O", 0.67, 0.7545, 0.683], ["Nb", 0.7576, 0.8142, 0.8187], ["O", 0.8181, 0.1596, 0.6161], ["O", 0.6508, 0.9157, 0.8939], ["O", 0.1932, 0.918, 0.2999], ["Nb", 0.0174, 0.5489, 0.2167], ["O", 0.1434, 0.3165, 0.4389], ["O", 0.7709, 0.7955, 0.3038], ["Nb", 0.4747, 0.7277, 0.1008], ["O", 0.9076, 0.858, 0.4963], ["O", 0.7024, 0.9933, 0.4835], ["O", 0.4753, 0.6686, 0.6053], ["O", 0.8, 0.3509, 0.7849], ["O", 0.1991, 0.3428, 0.6626], ["O", 0.548, 0.3157, 0.2766], ["O", 0.2795, 0.9878, 0.1099], ["Nb", 0.8086, 0.9228, 0.381], ["O", 0.0538, 0.5425, 0.0657], ["O", 0.3378, 0.0837, 0.6535], ["Nb", 0.3841, 0.7911, 0.5502], ["O", 0.7362, 0.4804, 0.3205], ["O", 0.1079, 0.3667, 0.9081], ["O", 0.9105, 0.3389, 0.4913], ["O", 0.5051, 0.6049, 0.9888], ["O", 0.9464, 0.4249, 0.2818], ["O", 0.5773, 0.5364, 0.7477], ["O", 0.8203, 0.232, 0.2488], ["O", 0.7765, 0.5479, 0.6624]]}, "run_times": ["r²SCAN and HSE06 on the channel's crystal in our DFT code (8 atoms): 44 s on 16 vCPUs (Intel Xeon).", "melt and quench of the insulator on the channel with PET-MAD, 10 runs (233 atoms): 970 to 1,464 s each on 16 vCPUs (AMD EPYC).", "r²SCAN relaxation of the stack in our DFT code, 10 runs (233 atoms): 379 to 1,025 s each on 16 vCPUs (AMD EPYC, Intel Xeon).", "melt, quench and vibrations of the glass with PET-MAD, on its energy's gradient, 6 runs (102 atoms): 2,949 to 3,103 s each on 4 vCPUs (AMD EPYC).", "r²SCAN relaxation of the glass in our DFT code, 6 runs (102 atoms): 189 to 676 s each on 16 vCPUs (AMD EPYC, Intel Xeon).", "levels of the glass in our DFT code, once with HSE06 and twice with dielectric-dependent PBE0, 6 runs (102 atoms): 336 to 571 s each on 16 vCPUs (AMD EPYC, Intel Xeon)."]}